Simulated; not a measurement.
{"formula": "Sr2CaAu", "space_group": "Pnma", "property": "plasma frequency and Fermi velocity", "method": {"name": "r²SCAN", "program": "The DFT code and BoltzTraP2 26.3.1", "known_error": "In our tests on 28 metals, its plasma frequencies missed the measured ones by 13% in the median and were mostly too high, most of all in the magnets Fe and FeSn, at 1.7 and 2.6 times the measured."}, "notes": ["BoltzTraP2 interpolated the bands from 1062 irreducible k-points. The sums over the Fermi surface are at 300 K, without spin–orbit coupling. The plasma frequency is Drude's, unscreened. All electrons are taken to have one mean free path λ, which isn't calculated. Correlations that make electrons heavier are left out."], "structure": {"cell": {"a": 8.002, "b": 10.584, "c": 7.261}, "sites": [["Sr", "8d", 0.1733, 0.0688, 0.173], ["Ca", "4c", 0.0455, 0.25, 0.6619], ["Au", "4c", 0.3736, 0.25, 0.4707]], "relaxed_in": "r²SCAN", "starting_structure": "a calculated one from the Alexandria database"}, "values": {"plasma_frequency_eV": 2.12, "rms_fermi_velocity_1e5_m_per_s": 2.92, "resistivity_times_mean_free_path_1e-16_ohm_m2": 35.3, "lowest_plasma_frequency_eV": 1.82, "highest_plasma_frequency_eV": 2.52, "resistivity_times_mean_free_path_along_best_axis_1e-16_ohm_m2": 25.3, "resistivity_times_mean_free_path_along_worst_axis_1e-16_ohm_m2": 51.4}, "ground_state": {"method": "r²SCAN", "program": "dft", "energy_above_hull_meV_per_atom": 10, "magnetic_order": "none"}, "notes_on_the_results": {"notes": ["The plasma frequency is 2.52 eV along b, 1.97 along c and 1.82 along a, with a root mean square of 2.12. On their own k-mesh, these sums have 0.78 states per eV and atom at the Fermi level.", "The resistivity times λ is 25.3 × 10⁻¹⁶ Ω m² along b, 38.6 along c and 51.4 along a, with a harmonic mean of 35.3."]}, "run_times": {"this_property": ["r²SCAN single point with band energies, 10 runs (16 atoms, 72 k-points): from 17 s (bands at 30 k-points) to 62 s (bands at 160 k-points) on 16 vCPUs (AMD EPYC), summing to 7.5 min.", "BoltzTraP2, band interpolation and Boltzmann transport, 5 runs (16 atoms, 12 bands): from 2 s (30 irreducible k-points) to 9 s (1,062 irreducible k-points) on 4 vCPUs (AMD EPYC), summing to 20 s.", "Together these used 2.0 vCPU-hours."]}}